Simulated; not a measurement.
{"material": "amorphous SiO₂/largely crystalline HfO₂ with an oxide layer of 50% Mg and 50% Zr", "family": "dipole layers between amorphous silica and largely crystalline hafnia", "design": {"dopant": "Zr", "codopant": "Mg", "share": 50}, "added_cations_1e14_per_cm2": {"Mg": 3.63, "Zr": 3.63}, "method": "Learned potentials made this structure. NEP89 quenched the two films, and PET-MAD relaxed them, and then, with every mass set to 25 u, melted the middle of the stack at 5000 K, held it at 3200 K for 4.5 ps, cooled it to 1400 K in 9 ps and then to 100 K, and relaxed it. r²SCAN at 500 eV (PAW, Γ point, dipole correction) then relaxed it for up to 12 steps, towards 0.12 eV/Å. Atoms tagged 0 stayed where the potentials put them, and those tagged 2 moved as one body. The undoped stacks' and crystalline oxides' values were calculated beforehand in the DFT code, with the same PAW files. A threshold shift is the vacuum step of a blank, which is the same stack with a layer of HfO₂, less this stack's.", "check_against_measurements": "This method missed its check: for six elements, differences between mean shifts were 0.32 V off, where 0.25 was allowed and predicting no change gives 0.44. That supports a large change's direction, and not its size. The other quantities are unchecked. No measured shift was compared for Zr.", "limits": "There is no silicon channel, gate metal or fixed charge, and the layer was put at the interface by hand. The potentials have no explicit long-range electrostatics. PET-MAD's energies favour large dipoles more than r²SCAN's do, so it probably exaggerates differences between layers. The slab's free faces can set its gap. The melt's height is fixed by an assumed volume for each oxide, which the added thickness mostly repeats.", "note": "This is one small glass. Its step scatters from glass to glass by 0.6 to 1.2 V, depending on the layer, so only the mean of many is a prediction. A state's shares are as the DFT code divides it among the atoms, and another division would give other shares.", "zero_of_the_shifts": "The blank only adds HfO₂ to HfO₂, which should shift nothing, yet its vacuum step lies 0.26 ± 0.05 V from that of the stack with no layer, for an unknown cause. So the zero of these shifts is unsure by about that much, and those from the blank were mostly more negative than the measured ones. This layer's mean shift is negative from the blank and positive from the stack with no layer, so the calculation doesn't show which way it moves a threshold.", "threshold_shift_of_all_cells_V": {"mean": -0.186, "standard_error": 0.068, "cells": 127, "mean_from_the_stack_with_no_layer": 0.075}, "r2SCAN": {"vacuum_step_hafnia_less_silica_eV": -0.128, "slab_gap_eV": 3.89, "highest_filled_state_shares": {"O": 0.96, "Si": 0.0, "Hf": 0.04, "Zr": 0.0, "Mg": 0.0}, "lowest_empty_state_shares": {"O": 0.37, "Si": 0.0, "Hf": 0.14, "Zr": 0.49, "Mg": 0.0}, "threshold_shift_V": -1.48, "largest_force_left_eV_per_angstrom": 0.074, "dopants": {"Mg": {"effective_coordination_number": 4.12, "oxygen_bond_angstrom": 1.976, "share_of_its_oxygens_on_Si": 0.53, "share_of_its_oxygens_on_Hf": 0.53}, "Zr": {"effective_coordination_number": 5.39, "oxygen_bond_angstrom": 2.087, "share_of_its_oxygens_on_Si": 0.21, "share_of_its_oxygens_on_Hf": 0.68}}, "Si_O_Si_bridges": 42, "oxygens_on_one_Si": 11, "O_O_bonds": 0}, "structure_from_the_learned_potentials": {"cell_angstrom": [10.5, 10.5, 28.0], "elements": "O O O Si O Si O Si O O O Si Si O Si O Si O O Si O O O Si Si O O O Si Si O Si O Si O Si O Si O Si O O Si O Si O O O O Si O O O O O O O O O O Si O Si O Si O O O O O Si O Hf Hf O Hf O O O O O O Hf O Hf Hf O Hf O Hf O O O O O Hf Hf Hf O O Hf O Hf O O O O Hf Hf O O O Hf O O O Hf O O Hf O O O Hf O O O O O O Hf O Hf O O O Hf O O Hf O O Hf O O O Zr O O O Zr Mg Zr O O O O O Mg Mg Zr O O Mg", "tags": "11101001101000111110100100000011100101010110010010110101001111001000111022211212212212111122111211121212112121212212112221222121211121221212122111111111111111111111", "positions_angstrom": [[2.916, 5.524, 9.702], [5.795, 3.752, 13.934], [4.415, 0.486, 9.601], [3.048, 6.274, 8.258], [5.735, 6.435, 10.001], [3.704, 4.766, 5.792], [3.866, 1.414, 7.303], [4.492, 1.521, 10.865], [0.954, 10.078, 12.642], [5.513, 8.206, 5.178], [4.323, 3.112, 10.634], [8.765, 9.824, 6.111], [5.03, 0.634, 8.12], [2.208, 0.648, 5.354], [3.482, 0.484, 13.639], [6.02, 1.258, 11.387], [5.709, 7.481, 8.767], [9.629, 9.353, 9.209], [8.274, 1.627, 9.726], [8.962, 6.721, 6.302], [4.502, 5.439, 12.23], [8.94, 5.704, 7.581], [10.147, 10.12, 5.266], [2.914, 4.01, 10.366], [7.987, 1.631, 8.097], [7.657, 6.452, 5.331], [0.04, 3.918, 8.739], [5.44, 9.821, 7.228], [5.764, 9.775, 5.621], [8.961, 4.293, 8.378], [4.809, 1.299, 13.93], [8.292, 8.808, 9.942], [0.202, 1.331, 8.541], [3.611, 1.467, 5.703], [2.461, 5.691, 5.19], [5.681, 6.384, 11.615], [8.666, 0.412, 7.3], [7.659, 1.159, 11.171], [1.766, 6.825, 7.436], [0.462, 10.238, 8.789], [6.324, 6.992, 7.375], [8.329, 4.724, 9.837], [4.624, 4.843, 13.743], [6.371, 1.542, 8.17], [6.106, 6.777, 5.77], [8.236, 2.037, 12.385], [8.414, 3.063, 7.448], [5.112, 5.533, 5.367], [5.597, 7.812, 12.33], [1.471, 6.856, 5.827], [6.816, 8.653, 9.225], [1.522, 10.129, 10.02], [4.819, 0.511, 5.026], [2.241, 0.639, 14.634], [8.879, 8.308, 6.707], [7.073, 5.618, 11.98], [3.632, 4.993, 7.413], [3.628, 3.132, 5.38], [2.041, 4.08, 11.667], [0.61, 1.851, 10.991], [1.435, 0.467, 11.433], [8.59, 7.361, 10.643], [1.202, 9.896, 5.773], [1.726, 8.403, 5.293], [8.442, 5.765, 11.107], [1.096, 9.805, 7.377], [4.09, 7.516, 8.456], [7.354, 10.024, 5.294], [5.238, 6.024, 14.735], [2.273, 2.945, 9.281], [0.726, 2.571, 9.442], [10.402, 6.494, 5.56], [4.16, 9.5, 22.54], [9.417, 9.495, 22.552], [5.307, 0.747, 22.974], [2.574, 9.487, 18.559], [1.617, 9.754, 16.788], [0.381, 2.495, 21.156], [1.71, 7.773, 19.23], [5.633, 5.999, 21.155], [5.303, 4.25, 22.969], [1.085, 2.718, 17.006], [4.156, 5.996, 22.539], [8.163, 2.495, 20.969], [10.04, 4.008, 16.33], [1.498, 0.747, 21.438], [6.854, 4.338, 19.287], [1.623, 9.059, 14.556], [1.562, 4.362, 19.331], [8.005, 6.043, 18.862], [0.384, 9.497, 21.157], [8.158, 5.999, 20.968], [10.246, 8.361, 15.203], [9.537, 7.44, 18.967], [7.79, 8.919, 17.193], [1.493, 7.746, 21.434], [2.946, 5.921, 16.074], [0.29, 0.823, 16.964], [6.864, 7.772, 19.296], [2.867, 0.752, 22.913], [8.52, 9.376, 18.972], [0.06, 7.741, 22.967], [0.653, 6.119, 18.717], [5.303, 7.747, 22.971], [9.584, 0.375, 15.52], [7.182, 0.558, 19.161], [8.121, 0.747, 22.931], [5.782, 8.095, 17.348], [4.158, 2.496, 22.542], [4.626, 2.806, 18.718], [2.906, 5.994, 20.95], [3.156, 0.974, 11.871], [1.494, 4.245, 21.435], [2.912, 9.508, 20.952], [1.073, 5.803, 16.778], [5.638, 9.5, 21.16], [2.627, 2.813, 18.591], [2.017, 0.884, 19.012], [2.863, 4.248, 22.908], [9.415, 2.493, 22.552], [0.378, 5.994, 21.152], [6.74, 6.098, 17.25], [8.118, 7.748, 22.925], [6.748, 4.248, 21.451], [0.06, 4.244, 22.97], [8.998, 2.481, 17.306], [2.91, 2.495, 20.951], [8.285, 7.817, 13.712], [2.864, 7.749, 22.903], [4.417, 9.341, 18.056], [7.164, 2.083, 17.869], [9.544, 4.947, 18.166], [9.412, 5.993, 22.551], [9.991, 0.014, 18.534], [8.117, 4.246, 22.925], [8.167, 9.505, 20.969], [9.861, 6.658, 14.128], [0.064, 0.744, 22.972], [3.326, 4.239, 17.202], [6.752, 0.748, 21.454], [6.816, 1.108, 16.204], [5.637, 2.497, 21.161], [6.748, 7.748, 21.452], [3.01, 7.789, 15.386], [8.232, 3.378, 14.814], [9.544, 5.366, 12.23], [8.296, 9.324, 15.26], [7.959, 9.966, 11.121], [8.854, 5.738, 15.671], [3.133, 4.72, 14.358], [6.748, 1.748, 14.324], [7.14, 8.9, 12.611], [5.139, 4.67, 18.081], [6.22, 3.68, 16.695], [4.295, 6.555, 17.498], [0.199, 4.425, 14.393], [6.079, 8.536, 15.465], [1.214, 7.043, 13.546], [4.699, 8.009, 14.196], [1.621, 5.12, 13.132], [7.0, 4.98, 15.377], [7.329, 10.404, 13.795], [3.555, 9.391, 13.458], [9.393, 3.485, 13.14]]}, "structure_after_r2SCAN": {"cell_angstrom": [10.5, 10.5, 28.0], "elements": "O O O Si O Si O Si O O O Si Si O Si O Si O O Si O O O Si Si O O O Si Si O Si O Si O Si O Si O Si O O Si O Si O O O O Si O O O O O O O O O O Si O Si O Si O O O O O Si O Hf Hf O Hf O O O O O O Hf O Hf Hf O Hf O Hf O O O O O Hf Hf Hf O O Hf O Hf O O O O Hf Hf O O O Hf O O O Hf O O Hf O O O Hf O O O O O O Hf O Hf O O O Hf O O Hf O O Hf O O O Zr O O O Zr Mg Zr O O O O O Mg Mg Zr O O Mg", "tags": "11101001101000111110100100000011100101010110010010110101001111001000111022211212212212111122111211121212112121212212112221222121211121221212122111111111111111111111", "positions_angstrom": [[2.91, 5.535, 9.692], [5.973, 3.881, 13.739], [4.437, 0.483, 9.604], [3.048, 6.274, 8.258], [5.802, 6.437, 9.937], [3.704, 4.766, 5.792], [3.866, 1.414, 7.303], [4.558, 1.571, 10.819], [1.066, 10.142, 12.605], [5.513, 8.206, 5.178], [4.388, 3.15, 10.522], [8.765, 9.824, 6.111], [5.03, 0.634, 8.12], [2.208, 0.648, 5.354], [3.589, 0.703, 13.608], [6.082, 1.312, 11.334], [5.717, 7.52, 8.749], [9.657, 9.399, 9.2], [8.328, 1.632, 9.693], [8.962, 6.721, 6.302], [4.555, 5.503, 12.117], [8.94, 5.704, 7.581], [10.147, 10.12, 5.266], [2.953, 4.003, 10.302], [7.987, 1.631, 8.097], [7.657, 6.452, 5.331], [0.04, 3.918, 8.739], [5.44, 9.821, 7.228], [5.764, 9.775, 5.621], [8.961, 4.293, 8.378], [4.91, 1.522, 13.856], [8.306, 8.846, 9.908], [0.24, 1.354, 8.499], [3.611, 1.467, 5.703], [2.461, 5.691, 5.19], [5.74, 6.454, 11.544], [8.666, 0.412, 7.3], [7.72, 1.187, 11.146], [1.766, 6.825, 7.436], [0.49, 10.269, 8.788], [6.324, 6.992, 7.375], [8.317, 4.722, 9.826], [4.744, 4.894, 13.619], [6.371, 1.542, 8.17], [6.106, 6.777, 5.77], [8.34, 2.132, 12.276], [8.414, 3.063, 7.448], [5.112, 5.533, 5.367], [5.624, 7.903, 12.205], [1.471, 6.856, 5.827], [6.821, 8.7, 9.192], [1.583, 10.178, 9.99], [4.819, 0.511, 5.026], [2.316, 0.862, 14.556], [8.879, 8.308, 6.707], [7.144, 5.745, 11.972], [3.632, 4.993, 7.413], [3.628, 3.132, 5.38], [2.085, 4.025, 11.604], [0.652, 1.882, 10.949], [1.525, 0.53, 11.394], [8.634, 7.375, 10.509], [1.202, 9.896, 5.773], [1.726, 8.403, 5.293], [8.486, 5.818, 11.043], [1.096, 9.805, 7.377], [4.09, 7.516, 8.456], [7.354, 10.024, 5.294], [5.312, 6.109, 14.597], [2.303, 2.959, 9.206], [0.758, 2.586, 9.405], [10.402, 6.494, 5.56], [4.488, 9.678, 22.262], [9.744, 9.673, 22.274], [5.634, 0.925, 22.696], [2.881, 9.642, 18.336], [1.855, 9.862, 16.591], [0.708, 2.673, 20.878], [2.011, 7.931, 18.972], [5.96, 6.177, 20.877], [5.63, 4.428, 22.692], [1.379, 2.893, 16.819], [4.484, 6.174, 22.262], [8.49, 2.673, 20.692], [10.318, 4.162, 16.174], [1.826, 0.925, 21.16], [7.18, 4.488, 19.003], [1.779, 9.212, 14.475], [1.884, 4.53, 19.071], [8.296, 6.236, 18.59], [0.711, 9.675, 20.879], [8.486, 6.177, 20.691], [10.44, 8.457, 15.056], [9.818, 7.635, 18.685], [8.023, 9.113, 16.927], [1.82, 7.924, 21.156], [3.212, 6.041, 15.885], [0.608, 1.006, 16.722], [7.149, 7.955, 19.025], [3.194, 0.93, 22.635], [8.81, 9.562, 18.696], [0.388, 7.919, 22.69], [0.937, 6.288, 18.497], [5.63, 7.925, 22.693], [9.907, 0.532, 15.27], [7.476, 0.735, 18.926], [8.448, 0.925, 22.653], [6.052, 8.262, 17.084], [4.485, 2.674, 22.264], [4.986, 2.946, 18.442], [3.233, 6.172, 20.673], [3.214, 1.089, 11.817], [1.822, 4.423, 21.157], [3.239, 9.686, 20.675], [1.335, 5.928, 16.567], [5.966, 9.678, 20.883], [2.96, 2.967, 18.371], [2.328, 1.042, 18.755], [3.191, 4.426, 22.631], [9.742, 2.671, 22.274], [0.705, 6.172, 20.874], [6.999, 6.279, 16.997], [8.445, 7.926, 22.648], [7.076, 4.426, 21.174], [0.387, 4.422, 22.692], [9.251, 2.656, 17.081], [3.238, 2.673, 20.674], [8.505, 7.984, 13.503], [3.191, 7.927, 22.625], [4.698, 9.53, 17.767], [7.405, 2.313, 17.72], [9.834, 5.111, 17.989], [9.74, 6.171, 22.273], [10.284, 0.198, 18.279], [8.444, 4.424, 22.648], [8.494, 9.683, 20.692], [10.057, 6.788, 13.931], [0.392, 0.922, 22.695], [3.632, 4.393, 17.004], [7.08, 0.926, 21.177], [7.055, 1.296, 16.072], [5.964, 2.675, 20.884], [7.075, 7.926, 21.174], [3.166, 7.912, 15.225], [8.373, 3.523, 14.587], [9.633, 5.443, 12.112], [8.583, 9.526, 15.043], [7.971, 9.994, 11.082], [9.089, 5.863, 15.473], [3.274, 4.725, 14.243], [6.904, 1.933, 14.212], [7.121, 9.003, 12.638], [5.429, 4.871, 17.858], [6.485, 3.874, 16.449], [4.549, 6.73, 17.298], [0.389, 4.476, 14.222], [6.287, 8.62, 15.176], [1.415, 7.098, 13.377], [4.774, 8.13, 14.057], [1.803, 5.177, 13.019], [7.225, 5.154, 15.12], [7.487, 10.584, 13.659], [3.71, 9.615, 13.419], [9.594, 3.544, 12.986]]}, "run_times": ["melt and quench of 2 cells with the learned potential PET-MAD, 64 runs (164 atoms): 2,145 to 4,724 s each on 4 vCPUs (AMD EPYC, Intel Xeon).", "r²SCAN relaxation, 127 runs (164 atoms): 98 to 1,416 s each on 16 vCPUs (AMD EPYC, Intel Xeon).", "HSE06 single point, 4 runs (164 atoms): 370 to 740 s each on 16 vCPUs (AMD EPYC, Intel Xeon)."]}